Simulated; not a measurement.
{"formula": "SrNi4Sb12", "space_group": "Im-3", "property": "Mössbauer parameters", "of": {"nucleus": "121Sb"}, "method": {"name": "r²SCAN", "program": "dft", "known_error": "In our tests its isomer shifts missed 16 measured ones by 0.5 mm/s on average, and its quadrupole couplings missed 83 measured ones of various elements, three of them Sb's, by 10% in the median."}, "notes": ["The parameters are for atoms at rest. Velocities are for the γ ray of 37.13 keV. The coupling is eQVzz, for the ground level's tabulated quadrupole moment Q of −543 mb (Stone, IAEA, INDC(NDS)-0833, 2021).", "The isomer shift is against InSb, from the density at the nucleus by a straight line that is fitted to the measured shifts of 16 sites. In our tests that line put InSb itself at +0.47 mm/s, and not at zero. How well it ranks similar crystals hasn't been tested.", "Spin–orbit coupling is left out, which can move the gradients at and beside Sb. In our tests it moved some heavy elements' by next to nothing, and Bi's in Bi₂Se₃ by over half."], "values": {"sites": {"Sb": {"isomer_shift_mm_per_s": -1.73, "quadrupole_coupling_mm_per_s": 3.77, "Vzz_1e21_V_per_m2": -8.6, "asymmetry": 0.57, "Vzz_axis": "along ⟨100⟩"}}}, "structure": {"cell": {"a": 9.291}, "sites": [["Sr", "2a", 0, 0, 0], ["Ni", "8c", 0.25, 0.25, 0.25], ["Sb", "24g", 0, 0.1613, 0.3394]], "relaxed_in": "r²SCAN", "starting_structure": "a calculated one from the Alexandria database"}, "ground_state": {"method": "r²SCAN", "program": "dft", "energy_above_hull_meV_per_atom": 51, "magnetic_order": "none"}, "notes_on_the_results": {"notes": ["By Löwdin's projections, Sb's valence shell holds 1.75 s and 3.31 p electrons, of which the p orbital along the axis of Vzz holds 1.18 electrons, and the two across it 1.07 each on average. These counts move charge from anions to cations, so they compare only between sites with like neighbours, and to about 0.03 electron. In our tests an imbalance of under 0.2 electron followed the gradient poorly. In a few test crystals an s electron was worth about −19 mm/s of shift, and a p electron +1."]}, "run_times": {"this_property": ["r²SCAN single point with electric field gradients (17 atoms, 8×8×8 k-mesh): 12 s on 16 vCPUs (AMD EPYC).", "r²SCAN single point with electric field gradients (17 atoms, 6×6×6 k-mesh): 25 s on 4 vCPUs (Intel Xeon).", "r²SCAN single point (17 atoms, 6×6×6 k-mesh): 67 s on 4 vCPUs (Intel Xeon).", "Together these used 9.3 vCPU-minutes."]}}